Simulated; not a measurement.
{"formula": "YCoGa", "space_group": "Pnma", "property": "vacancy", "of": {"defect": "Co vacancy", "charge": 0}, "method": {"name": "r²SCAN supercell, relaxed in a fixed cell", "program": "dft", "known_error": "In 25 pure metals the vacancy's energy was 0.3 eV from the measured one on average and up to 1.1 eV off; no alloy or metallic compound was checked, and of magnetic compounds only two oxides, whose O vacancies were 0.3 and 0.9 eV too high."}, "notes": ["It is in an antiferromagnetic supercell of 48 atoms that repeats every 9.9 Å.", "The remaining notes are on the crystal's structure and ground state.", "r²SCAN puts the magnetic metals Cr, Fe and Co too low in energy beside many of their compounds, so one that has been made can seem unstable, most of all where that element is among its competing phases.", "A non-collinear magnetic order, of which none was calculated, may be lower.", "r²SCAN can give a metal moments that are too large, or that the real one lacks, and can choose the wrong order."], "caution": "Some of these results are doubtful; see the notes after them.", "values": {"formation_energy_with_its_atom_put_in_its_element_eV": 0.57, "the_same_with_no_atom_moved_eV": 0.71, "element_as": "ferromagnetic fcc Co (space group Fm-3m, lower in r²SCAN than its usual form)", "change_of_net_moment_muB": 1.4}, "structure": {"cell": {"a": 7.214, "b": 4.418, "c": 6.85}, "sites": [["Y", "4c", 0.0206, 0.25, 0.1956], ["Co", "4c", 0.3447, 0.25, 0.9285], ["Ga", "4c", 0.1938, 0.25, 0.6041]], "relaxed_in": "r²SCAN", "starting_structure": "a calculated one from the Materials Project"}, "ground_state": {"method": "r²SCAN", "program": "dft", "energy_above_hull_meV_per_atom": 52, "magnetic_order": "antiferromagnetic"}, "notes_on_the_results": {"notes": ["Relaxing moves the nearest atoms: 4 Ga by 0.09 Å outwards on average; 4 Y by between 0.11 Å inwards and 0.02 Å outwards.", "A learned potential (PET-OMat) gave DFT its first guess, and found no other low minimum by pushing the atoms around this vacancy.", "The crystal lies above a mixture that has elemental Co, so Co's chemical potential in it may be above the element's, which would raise the energy by as much.", "The remaining notes are on the crystal's structure and ground state.", "Learned potentials relaxed some other structures of this formula and put them higher, and DFT didn't calculate them, so one may still be lower."]}, "run_times": {"this_property": ["The learned potential PET-OMat, relaxations of a supercell with a vacancy (47 atoms, 1 defect position): 33 s on 16 vCPUs (AMD EPYC).", "r²SCAN relaxation in a fixed cell, 2 runs (16 k-points, spin-polarised, 4 steps): 78 s (48 atoms) and 80 s (47 atoms) on 16 vCPUs (AMD EPYC).", "r²SCAN single point, 3 runs (spin-polarised): from 47 s (47 atoms, 16 k-points) to 8.1 min (47 atoms, 6×6×6 k-mesh) on 16 vCPUs (AMD EPYC), summing to 9.8 min.", "r²SCAN single point (12 atoms, 64 k-points, spin-polarised): 24 s on 4 vCPUs (AMD EPYC).", "Together these used 3.5 vCPU-hours.", "Its runs, timed or not, include those on the perfect crystal, but not any shared ones behind its element's energy."]}}